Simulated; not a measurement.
{"formula": "Sr2CrTiO6", "space_group": "C2/m", "property": "band gap and magnetic moments under pressure", "method": {"name": "r²SCAN+U (U = 1 eV on Cr and 1.4 eV on Ti), from cells of slightly less and more volume with the shape and atoms relaxed, at 0 K", "program": "dft", "known_error": "In our tests of r²SCAN on nine mostly stiff crystals without moments, the gap's dE/d ln V was on average 1.0 eV from the measured one and its dE/dP 7 meV per GPa, though a soft crystal's error per GPa can be many times that, and those tests say nothing of a magnet's slopes."}, "notes": ["The remaining notes are on the crystal's structure and ground state.", "r²SCAN+U can choose the wrong magnetic order, or give one to a crystal that really has none.", "With a U, an order of the d orbitals can distort a crystal far more than it really does."], "caution": "Some of these results are doubtful; see the notes after them.", "values": {"gap_slope_with_pressure_meV_per_GPa": null, "gap_slope_with_log_volume_eV": null, "least_direct_gap_slope_with_log_volume_eV": null, "log_moment_slope_with_log_volume": 0.55, "hydrostatic_bulk_modulus_GPa": 188}, "structure": {"cell": {"a": 9.513, "b": 5.437, "c": 5.437, "beta": 124.81}, "sites": [["Sr", "4i", 0.2499, 0, 0.7499], ["Cr", "2a", 0, 0, 0], ["Ti", "2d", 0, 0.5, 0.5], ["O", "4i", 0.2514, 0, 0.2467], ["O", "8j", 0.0025, 0.2453, 0.2478]], "relaxed_in": "r²SCAN+U (U = 1 eV on Cr and 1.4 eV on Ti)", "starting_structure": "a calculated one from the Alexandria database"}, "ground_state": {"method": "r²SCAN+U", "program": "dft", "energy_above_hull_meV_per_atom": 16, "band_gap_eV": 0.16, "magnetic_order": "antiferromagnetic"}, "notes_on_the_results": {"notes": ["With 1% less and more volume (steps of 0.01 in ln V), and the shape and atoms relaxed, in the same magnetic order, the pressure changes by +1.92 and −1.84 GPa, which is a bulk modulus of 188 GPa. Each 1% of volume changes a by 0.36%, b by 0.32% and c by 0.31%, and the angles too.", "The r²SCAN+U gap changes by +7 meV when squeezed and by 0 meV when stretched. Those make no single slope. The squeezed side alone gives a dE/d ln V of −0.65 eV and the stretched side −0.03, and neither counts as a result.", "The least direct gap changes by +25 meV when squeezed and by −13 meV when stretched. Those make no single slope. The squeezed side alone gives a dE/d ln V of −2.47 eV and the stretched side −1.31, and neither counts as a result.", "The integral of the spin density's size, which is 0.23 μB per atom, changes by −0.53% when squeezed and by +0.57% when stretched, so d ln m/d ln V is 0.55.", "The remaining notes are on the crystal's structure and ground state.", "The crystal's structure is within 0.1 Å of space group Fm-3m.", "The crystal's relaxation began in space group Fm-3m with 10 atoms in the primitive cell, and didn't keep that symmetry.", "Against the structure on which the magnetic orders were first compared, the lowest one's relaxation strains the crystal by up to 1.1% and shifts atoms by up to 0.04 Å.", "In our tests on oxides of tetravalent or pentavalent Cr, so narrow a gap in r²SCAN with a U was typically a quarter of HSE06's. So it may be several times too narrow, though the only one that we could set against measurement was too wide."]}, "run_times": {"this_property": ["r²SCAN+U relaxation in a fixed cell, 9 runs (20 atoms, 200 k-points, spin-polarised): from 24 s (1 step) to 97 s (5 steps) on 16 vCPUs (AMD EPYC), summing to 7.8 min.", "r²SCAN+U single point with band energies, 3 runs (20 atoms, 200 k-points, bands at 180 k-points, spin-polarised): 32 to 34 s each on 16 vCPUs (AMD EPYC), summing to 99 s.", "Together these used 2.5 vCPU-hours."]}}